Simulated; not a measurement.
{"formula": "Cs2Sb4O11", "space_group": "C2/m", "property": "spin–orbit splittings at the band edges", "method": {"name": "r²SCAN with spin–orbit coupling", "program": "dft", "known_error": "In our tests on 11 semiconductors with no atom heavier than tellurium, r²SCAN's split-off energies were typically 5% under the measured ones (in Carrier and Wei, arXiv:cond-mat/0403409), while its gaps are usually too narrow, and its spin splittings have had only one test against measurement (Sakano et al., arXiv:1205.3005)."}, "notes": ["The bands, and so the gap, were made self-consistent with spin–orbit coupling, with no atom moved.", "The crystal has an inversion, which with time reversal keeps every level twofold, so no band's spins are split.", "Coordinates of k are in the reciprocal axes of the conventional cell.", "The remaining notes are on the crystal's structure and ground state.", "The gap in r²SCAN is typically 20 to 30% too narrow, by our tests."], "structure": {"cell": {"a": 19.755, "b": 7.665, "c": 7.335, "beta": 96.34}, "sites": [["Cs", "4i", 0.0051, 0, 0.2508], ["Cs", "4i", 0.2265, 0, 0.0033], ["Sb", "4i", 0.4239, 0, 0.381], ["Sb", "4i", 0.4288, 0, 0.8991], ["Sb", "8j", 0.1742, 0.2444, 0.44], ["O", "4g", 0, 0.332, 0], ["O", "4i", 0.1598, 0, 0.3734], ["O", "4i", 0.3335, 0, 0.4875], ["O", "4i", 0.3847, 0, 0.1282], ["O", "4i", 0.4773, 0, 0.6532], ["O", "8j", 0.0905, 0.2491, 0.5736], ["O", "8j", 0.1268, 0.3032, 0.1968], ["O", "8j", 0.2385, 0.2152, 0.6644]], "relaxed_in": "r²SCAN", "starting_structure": "a measured one from the Crystallography Open Database"}, "values": {"r²SCAN_gap_without_the_coupling_eV": 2.74, "r²SCAN_gap_with_the_coupling_eV": 2.74, "valence_top_at": "zone-boundary point k = (1, 0, 0)", "conduction_bottom_at": "Γ", "valence_spin_splitting_meV": 0, "valence_spin_splitting_coefficient_α_eV_Å": 0, "conduction_spin_splitting_meV": 0, "conduction_spin_splitting_coefficient_α_eV_Å": 0}, "ground_state": {"method": "r²SCAN", "program": "dft", "energy_above_hull_meV_per_atom": 0, "magnetic_order": "none"}, "notes_on_the_results": {"notes": ["Without the coupling, neither edge is a threefold level that lies clear of the other bands, so no split-off energy is given."]}, "run_times": {"this_property": ["r²SCAN+SOC single point with band energies (34 atoms, 24 k-points, with a search for the band edges over many further k-points): 39 s on 16 vCPUs (AMD EPYC)."]}}